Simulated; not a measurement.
{"formula": "Ba3FeSb2O6", "space_group": "C2/m", "property": "band gap", "method": {"name": "HSE06, without phonons or spin–orbit coupling", "program": "dft", "known_error": "In our tests HSE06 left no gap in two magnets that are measured to have one of about 1 eV or more."}, "notes": ["The calculation keeps the crystal's symmetry, so it could miss a gap that needs orbitals or charges to order, or atoms to pair.", "The remaining notes are on the crystal's structure and ground state.", "r²SCAN+U can choose the wrong magnetic order, or give one to a crystal that really has none.", "With a U, an order of the d orbitals can distort a crystal far more than it really does."], "caution": "The crystal's structure or ground state is in some doubt; see the notes after the results.", "values": {"band_gap_eV": 0.0, "sizes_of_the_largest_moments_within_atomic_spheres_μB": {"Fe": 3.41}}, "structure": {"cell": {"a": 10.046, "b": 5.925, "c": 7.016, "beta": 91.55}, "sites": [["Ba", "2a", 0, 0, 0], ["Ba", "4i", 0.3334, 0, 0.3593], ["Fe", "2c", 0, 0, 0.5], ["Sb", "4i", 0.332, 0, 0.8504], ["O", "4i", 0.1661, 0, 0.677], ["O", "8j", 0.0886, 0.2603, 0.3136]], "relaxed_in": "r²SCAN+U (U = 2.5 eV on Fe)", "starting_structure": "a calculated one from the Alexandria database"}, "ground_state": {"method": "r²SCAN+U", "program": "dft", "energy_above_hull_meV_per_atom": 140, "band_gap_eV": 0.0, "band_gap_with_spin_orbit_eV": 0.0, "magnetic_order": "antiferromagnetic"}, "notes_on_the_results": {"notes": ["The remaining notes are on the crystal's structure and ground state.", "The crystal's relaxation began in space group P-3m1 with 12 atoms in the primitive cell, and didn't keep that symmetry.", "The lowest calculated mixture of competing phases rests on the fitted energy of Fe, with which that metal's compounds are usually off by 0.1 eV for each of its atoms, and seldom by over 0.3. Alloys and other metal-rich compounds of Fe are left out in r²SCAN+U, and one of them might lower the mixture.", "The crystal comes out as a metal with its U, which suits insulators: a U favours moments, and an order of charges or orbitals that would open a gap can be missed."]}, "run_times": {"this_property": ["HSE06 single point with band energies, 2 runs (24 atoms, 45 k-points, bands at 12 k-points, spin-polarised): 24 to 26 min each on 32 vCPUs.", "PBEsol+U single point, 2 runs (24 atoms, 8 k-points, spin-polarised): 17 to 20 s each on 4 vCPUs (AMD EPYC).", "PBEsol+U search for the lowest filling of the orbitals (24 atoms, 8 k-points, spin-polarised, light settings): 25 s on 4 vCPUs (AMD EPYC).", "Together these used 26 vCPU-hours."]}}